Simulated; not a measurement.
{"material": "amorphous Hf₀.₈Y₀.₂O₁.₁₆N₀.₅ on monolayer WS₂", "family": "amorphous insulators on monolayer channels", "design": {"channel": "WS2", "host": "Hf", "guest": "Y", "share": 0.2, "nitrogen": 0.3}, "what": "one cell of amorphous Hf₀.₈Y₀.₂O₁.₁₆N₀.₅", "formula": "Hf32Y8N20O46", "method": "Quenched from the melt with the learned potential PET-MAD, which also gave the vibrations, and relaxed with its cell in r²SCAN (our DFT code). The gap with vibrations is from one snapshot, so its difference from the gap at rest is noisy. A gap is at Γ. It passes over one filled level for every 20 anions, and up to as many empty ones that are spread over fewer than ten atoms. The optical permittivity is from r²SCAN in VASP.", "check_against_measurements": {"summary": "This method failed its check, against 20 barriers for holes by photoemission on MoS₂ and WS₂ of one or more layers. A change of insulator was 1.31 eV off (root mean square), where 0.5 was allowed and predicting no change gives 1.28. The values were 1.0 eV off, and the worst, one each of TiO₂ and ZnO, 2.5 eV. Three changes of channel on silica were 0.95 eV off, against 0.57. Six conduction edges by internal photoemission were from 0.4 eV too low to 1.4 eV too high. These figures are from before hydrogen was tethered to the anions in the melt. The channel's gap, which the barrier for electrons subtracts, is unchecked, as are the density, the permittivity and the bonds.", "properties": {}}, "caveats": ["By our own rule, a cell is partly crystallised if its cations' strongest Bragg peak is over half a perfect crystal's. Glassy ones have 0.15 to 0.4 of it, and some lie between.", "The hybrid's gaps of these glasses can miss those of real films by about 2 eV either way. Silica's is 9.9 eV against a measured 8.9 (Afanas'ev and Stesmans, 2000)."], "quench_ps": 13.8, "partly_crystallised": false, "density_g_cm3": 8.565, "optical_permittivity_zz": 4.9, "gap_ev": {"r2scan": 3.415, "hse06": 4.245, "dielectric_dependent_pbe0": 4.616, "dielectric_dependent_pbe0_with_vibrations": 3.973}, "cations": {"Hf": {"anions_around": 5.844, "median_bond_angstrom": 2.107}, "Y": {"anions_around": 6.875, "median_bond_angstrom": 2.385}}, "largest_force_left_ev_angstrom": 0.02, "structure_from_learned_potential": {"lattice_angstrom": [[11.311, 0.0, 0.0], [0.0, 11.311, 0.0], [0.0, 0.0, 11.311]], "sites_fractional": [["O", 0.4722, 0.9764, 0.8333], ["Hf", 0.4063, 0.7412, 0.0929], ["Hf", 0.0478, 0.0354, 0.5031], ["Y", 0.4154, 0.7754, 0.8012], ["Hf", 0.3696, 0.4956, 0.8111], ["Hf", 0.1058, 0.5167, 0.7087], ["O", 0.7426, 0.5045, 0.6081], ["O", 0.9957, 0.4808, 0.5606], ["O", 0.9466, 0.1788, 0.5296], ["N", 0.3963, 0.3297, 0.126], ["O", 0.6231, 0.2011, 0.8305], ["O", 0.5605, 0.6072, 0.495], ["Y", 0.1463, 0.6595, 0.9607], ["Hf", 0.2243, 0.3702, 0.0601], ["N", 0.1295, 0.7973, 0.1533], ["Hf", 0.9091, 0.3359, 0.602], ["Hf", 0.2374, 0.8236, 0.3], ["Hf", 0.1654, 0.5669, 0.286], ["Hf", 0.2161, 0.9341, 0.0559], ["Hf", 0.9322, 0.3522, 0.9299], ["O", 0.6556, 0.9857, 0.4774], ["O", 0.1893, 0.0959, 0.616], ["O", 0.6781, 0.3145, 0.1305], ["N", 0.0461, 0.0256, 0.0998], ["N", 0.7224, 0.9602, 0.8001], ["Hf", 0.646, 0.442, 0.4605], ["Hf", 0.7941, 0.1377, 0.8019], ["N", 0.3594, 0.9073, 0.1605], ["O", 0.7878, 0.7031, 0.7849], ["Y", 0.9484, 0.6366, 0.4553], ["N", 0.5475, 0.7834, 0.9773], ["O", 0.8878, 0.9927, 0.4124], ["Y", 0.648, 0.3811, 0.7542], ["O", 0.2762, 0.8677, 0.6988], ["O", 0.7526, 0.6785, 0.0515], ["Hf", 0.1768, 0.778, 0.5766], ["N", 0.5606, 0.8162, 0.6291], ["Hf", 0.7665, 0.8562, 0.4078], ["Hf", 0.0452, 0.1062, 0.9386], ["N", 0.2859, 0.4547, 0.6477], ["O", 0.535, 0.6102, 0.7693], ["O", 0.5725, 0.0847, 0.0592], ["N", 0.1296, 0.7005, 0.4025], ["Hf", 0.8631, 0.6148, 0.9219], ["Hf", 0.2433, 0.2764, 0.6528], ["O", 0.5232, 0.4047, 0.5985], ["N", 0.853, 0.1855, 0.9704], ["O", 0.1249, 0.0989, 0.3532], ["N", 0.8441, 0.3157, 0.764], ["Hf", 0.3161, 0.0344, 0.7561], ["O", 0.4013, 0.1318, 0.3218], ["O", 0.9941, 0.5032, 0.3036], ["O", 0.9702, 0.7683, 0.9384], ["N", 0.2115, 0.0426, 0.9078], ["O", 0.7249, 0.5036, 0.89], ["O", 0.9555, 0.045, 0.7939], ["O", 0.3448, 0.2185, 0.7854], ["Hf", 0.3922, 0.5041, 0.5095], ["O", 0.8843, 0.4634, 0.0631], ["Hf", 0.7035, 0.6722, 0.2247], ["Hf", 0.4918, 0.7765, 0.4688], ["O", 0.1757, 0.3084, 0.23], ["O", 0.3443, 0.6837, 0.5293], ["O", 0.2409, 0.6343, 0.7846], ["Hf", 0.8602, 0.4098, 0.228], ["N", 0.8894, 0.2296, 0.2398], ["O", 0.6835, 0.1071, 0.2886], ["O", 0.1957, 0.9203, 0.459], ["O", 0.3296, 0.6765, 0.2531], ["O", 0.1747, 0.5326, 0.1069], ["O", 0.726, 0.1339, 0.6207], ["Hf", 0.3237, 0.0636, 0.4729], ["Hf", 0.5484, 0.4156, 0.1892], ["Hf", 0.7739, 0.1324, 0.4439], ["Y", 0.9065, 0.861, 0.7555], ["O", 0.5453, 0.5875, 0.1324], ["N", 0.4926, 0.3975, 0.3597], ["O", 0.2948, 0.252, 0.4842], ["O", 0.7652, 0.961, 0.0793], ["N", 0.719, 0.5052, 0.2984], ["N", 0.4341, 0.0629, 0.6066], ["O", 0.0495, 0.6761, 0.6444], ["O", 0.3991, 0.9082, 0.3946], ["N", 0.8532, 0.7529, 0.2874], ["Hf", 0.339, 0.2986, 0.3132], ["Hf", 0.6734, 0.6696, 0.6525], ["Hf", 0.7555, 0.1495, 0.1237], ["Y", 0.5223, 0.9952, 0.2561], ["N", 0.0087, 0.5231, 0.8636], ["O", 0.2875, 0.7987, 0.961], ["O", 0.3974, 0.6065, 0.9581], ["O", 0.0246, 0.8913, 0.6031], ["N", 0.0787, 0.2706, 0.0099], ["O", 0.0802, 0.3253, 0.6953], ["Hf", 0.6294, 0.9437, 0.9536], ["Hf", 0.0552, 0.1738, 0.2096], ["N", 0.6089, 0.7976, 0.3191], ["O", 0.2437, 0.416, 0.8922], ["Hf", 0.5958, 0.9999, 0.6536], ["Y", 0.934, 0.8513, 0.1243], ["Hf", 0.5884, 0.6021, 0.9539], ["Y", 0.475, 0.2195, 0.9452], ["O", 0.8017, 0.7513, 0.5448], ["O", 0.2682, 0.4658, 0.3832], ["O", 0.7733, 0.3162, 0.466], ["O", 0.5076, 0.4098, 0.8933]]}, "structure_after_r2scan": {"lattice_angstrom": [[11.259, -0.065, -0.128], [-0.065, 11.724, -0.152], [-0.128, -0.152, 10.93]], "sites_fractional": [["O", 0.4709, 0.9698, 0.8257], ["Hf", 0.4212, 0.7556, 0.1009], ["Hf", 0.0422, 0.0267, 0.5106], ["Y", 0.4035, 0.7738, 0.7926], ["Hf", 0.3769, 0.5007, 0.8233], ["Hf", 0.1158, 0.5173, 0.709], ["O", 0.768, 0.5409, 0.5752], ["O", 0.0194, 0.4701, 0.5499], ["O", 0.9447, 0.1715, 0.5378], ["N", 0.3946, 0.3296, 0.1251], ["O", 0.6279, 0.1998, 0.8395], ["O", 0.5593, 0.6073, 0.485], ["Y", 0.1526, 0.6561, 0.9732], ["Hf", 0.2234, 0.3742, 0.0683], ["N", 0.1272, 0.7965, 0.1471], ["Hf", 0.9246, 0.3315, 0.5952], ["Hf", 0.225, 0.8031, 0.304], ["Hf", 0.1395, 0.5299, 0.3102], ["Hf", 0.2194, 0.9313, 0.0567], ["Hf", 0.9504, 0.3497, 0.9149], ["O", 0.6471, 0.9935, 0.4565], ["O", 0.1837, 0.0949, 0.6197], ["O", 0.68, 0.3151, 0.1256], ["N", 0.0469, 0.0255, 0.1035], ["N", 0.7188, 0.9656, 0.7886], ["Hf", 0.6558, 0.4454, 0.4578], ["Hf", 0.796, 0.1347, 0.7907], ["N", 0.3667, 0.9133, 0.1585], ["O", 0.764, 0.7058, 0.7997], ["Y", 0.9264, 0.6266, 0.4729], ["N", 0.5586, 0.7941, 0.9795], ["O", 0.8796, 0.9924, 0.412], ["Y", 0.6499, 0.3691, 0.7626], ["O", 0.2694, 0.8707, 0.6957], ["O", 0.7682, 0.6801, 0.0565], ["Hf", 0.1663, 0.7707, 0.5808], ["N", 0.5597, 0.8177, 0.6061], ["Hf", 0.7613, 0.8578, 0.4167], ["Hf", 0.0478, 0.1018, 0.9388], ["N", 0.2957, 0.4461, 0.6573], ["O", 0.5271, 0.618, 0.7624], ["O", 0.5742, 0.0857, 0.0585], ["N", 0.1266, 0.6823, 0.4019], ["Hf", 0.8665, 0.6087, 0.9174], ["Hf", 0.2468, 0.274, 0.6588], ["O", 0.5422, 0.4182, 0.6037], ["N", 0.8618, 0.1908, 0.9633], ["O", 0.1242, 0.1011, 0.3649], ["N", 0.8449, 0.3143, 0.7536], ["Hf", 0.3131, 0.0323, 0.7547], ["O", 0.3954, 0.1316, 0.3172], ["O", 0.9689, 0.4885, 0.3115], ["O", 0.9701, 0.7604, 0.9353], ["N", 0.2135, 0.0385, 0.9115], ["O", 0.7211, 0.5086, 0.8825], ["O", 0.9516, 0.0379, 0.7896], ["O", 0.3401, 0.2145, 0.7985], ["Hf", 0.3997, 0.5084, 0.5186], ["O", 0.8886, 0.4536, 0.0514], ["Hf", 0.7083, 0.6686, 0.227], ["Hf", 0.4768, 0.7657, 0.4412], ["O", 0.1733, 0.3163, 0.2424], ["O", 0.3416, 0.6779, 0.5409], ["O", 0.2399, 0.6411, 0.7768], ["Hf", 0.8451, 0.3957, 0.2135], ["N", 0.8916, 0.2253, 0.2408], ["O", 0.6787, 0.1259, 0.2824], ["O", 0.1808, 0.9113, 0.4516], ["O", 0.3643, 0.6988, 0.2734], ["O", 0.1742, 0.5332, 0.1317], ["O", 0.709, 0.1365, 0.6144], ["Hf", 0.3105, 0.0606, 0.4626], ["Hf", 0.5527, 0.422, 0.1819], ["Hf", 0.7718, 0.1352, 0.4396], ["Y", 0.8934, 0.8546, 0.7545], ["O", 0.5564, 0.5882, 0.1238], ["N", 0.4985, 0.3969, 0.357], ["O", 0.2929, 0.2471, 0.4864], ["O", 0.7713, 0.9688, 0.0734], ["N", 0.7152, 0.5014, 0.2885], ["N", 0.4248, 0.0669, 0.604], ["O", 0.0402, 0.6691, 0.6461], ["O", 0.3943, 0.9103, 0.4001], ["N", 0.8539, 0.7516, 0.3032], ["Hf", 0.3484, 0.2979, 0.3183], ["Hf", 0.6629, 0.6765, 0.6436], ["Hf", 0.759, 0.1469, 0.1137], ["Y", 0.5258, 0.0019, 0.2657], ["N", 0.0116, 0.5217, 0.8602], ["O", 0.2892, 0.796, 0.9631], ["O", 0.4073, 0.6217, 0.9588], ["O", 0.0227, 0.8837, 0.6063], ["N", 0.0901, 0.2643, 0.0094], ["O", 0.0855, 0.3261, 0.7111], ["Hf", 0.6247, 0.951, 0.9452], ["Hf", 0.0587, 0.1748, 0.215], ["N", 0.6075, 0.7974, 0.3068], ["O", 0.2369, 0.4493, 0.9079], ["Hf", 0.5851, 0.9972, 0.6404], ["Y", 0.9315, 0.8502, 0.1241], ["Hf", 0.6004, 0.6256, 0.9455], ["Y", 0.4753, 0.2201, 0.9538], ["O", 0.8041, 0.77, 0.5651], ["O", 0.2778, 0.4612, 0.3924], ["O", 0.7765, 0.3177, 0.4699], ["O", 0.5041, 0.404, 0.8947]]}, "run_times": ["r²SCAN and HSE06 on the channel in our DFT code, 2 runs (3 to 12 atoms): 22 to 28 s each on 16 vCPUs (AMD EPYC, Intel Xeon).", "melt, quench and vibrations of the glass with PET-MAD, 6 runs (106 atoms): 1,800 to 2,693 s each on 4 vCPUs (AMD EPYC).", "r²SCAN relaxation of the glass in our DFT code, 6 runs (106 atoms): 135 to 585 s each on 16 vCPUs (AMD EPYC).", "levels of the glass in our DFT code, once with HSE06 and twice with dielectric-dependent PBE0, 6 runs (106 atoms): 565 to 1,145 s each on 16 vCPUs (AMD EPYC).", "melt and quench of the film with PET-MAD, 16 runs (128 atoms): 784 to 984 s each on 4 vCPUs (Intel Xeon).", "relaxation of the sheet on the film with PET-MAD and D3, 16 runs (164 atoms): 291 to 1,209 s each on 4 vCPUs (AMD EPYC, Intel Xeon).", "r²SCAN+rVV10 relaxation of the stack in our DFT code, 16 runs (164 atoms): 101 to 179 s each on 16 vCPUs (AMD EPYC)."]}